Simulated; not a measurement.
{"formula": "Sn3GeO8", "space_group": "Immm", "property": "Bader charges", "method": {"name": "r²SCAN, with Bader's analysis of the density", "program": "our DFT code", "known_error": "In our tests on over 100 crystals, our DFT code's and VASP's mean charges of an element differed by 0.01 e in the median, and by about 0.3 e at most, in perchlorates, where our DFT code's match a calculation with all the electrons."}, "notes": ["A Bader charge is not an oxidation state: in a salt it's usually smaller, and in an alloy it also counts how the atoms share the space.", "Our own script averages the atoms' charges, and gives any maximum of the density on a bond between two like atoms of a non-metal or metalloid to those atoms.", "The values leave out spin–orbit coupling.", "The remaining notes are on the crystal's structure and ground state.", "The gap of an oxide of Zn, Cd, In or tetravalent Sn in r²SCAN is often half the real one."], "values": {"mean_charges_e": {"Sn": 2.63, "Ge": 2.55, "O": -1.3}, "mean_basin_volumes_Å3": {"Sn": 9.8, "Ge": 6.4, "O": 12.6}}, "structure": {"cell": {"a": 6.239, "b": 6.609, "c": 6.627}, "sites": [["Sn", "2a", 0, 0, 0], ["Sn", "4f", 0.2494, 0.5, 0], ["Ge", "2b", 0, 0.5, 0.5], ["O", "4g", 0, 0.3028, 0], ["O", "4h", 0, 0.2028, 0.5], ["O", "8m", 0.2675, 0, 0.1874]], "relaxed_in": "r²SCAN", "starting_structure": "an ordered model of a disordered alloy, made by putting other elements into a structure from the Materials Project or the Crystallography Open Database and relaxing it with the learned potential PET-OMat"}, "ground_state": {"method": "r²SCAN", "program": "our DFT code", "energy_above_hull_meV_per_atom": 35, "magnetic_order": "none"}, "run_times": {"this_property": ["Our DFT code, r²SCAN single point with Bader charges (12 atoms, 256 k-points): 14 s on 4 vCPUs (AMD EPYC)."]}}